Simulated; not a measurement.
{"formula": "CsK2Mg2F7", "space_group": "I4/mmm", "property": "Bader charges", "method": {"name": "r²SCAN, with Bader's analysis of the density", "program": "our DFT code", "known_error": "In our tests on over 100 crystals, our DFT code's and VASP's mean charges of an element differed by 0.01 e in the median, and by about 0.3 e at most, in perchlorates, where our DFT code's match a calculation with all the electrons."}, "notes": ["A Bader charge is not an oxidation state: in a salt it's usually smaller, and in an alloy it also counts how the atoms share the space.", "Our own script averages the atoms' charges, and gives any maximum of the density on a bond between two like atoms of a non-metal or metalloid to those atoms.", "The remaining notes are on the crystal's structure and ground state.", "The gap of a halide in r²SCAN is typically 25 to 35% too narrow, by our tests."], "structure": {"cell": {"a": 4.071, "c": 21.536}, "sites": [["Cs", "2a", 0, 0, 0], ["K", "4e", 0, 0, 0.1877], ["Mg", "4e", 0, 0, 0.4002], ["F", "2b", 0, 0, 0.5], ["F", "4e", 0, 0, 0.3088], ["F", "8g", 0, 0.5, 0.1011]], "relaxed_in": "r²SCAN", "starting_structure": "a calculated one, made by putting other elements into a structure from the Materials Project or the Crystallography Open Database and relaxing it with the learned potential PET-OMat"}, "values": {"mean_charges_e": {"Cs": 0.9, "K": 0.89, "Mg": 1.8, "F": -0.9}, "mean_basin_volumes_Å3": {"Cs": 26.3, "K": 19.1, "Mg": 4.7, "F": 14.8}}, "ground_state": {"method": "r²SCAN", "program": "our DFT code", "energy_above_hull_meV_per_atom": 42, "magnetic_order": "none"}, "run_times": {"this_property": ["Our DFT code, r²SCAN single point with Bader charges (12 atoms, 243 k-points): 16 s on 4 vCPUs (Intel Xeon)."]}}